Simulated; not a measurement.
{"material": "amorphous SiO₂/largely crystalline HfO₂ with an oxide layer of 75% Nd and 25% Sr", "family": "dipole layers between amorphous silica and largely crystalline hafnia", "design": {"dopant": "Nd", "codopant": "Sr", "share": 25}, "added_cations_1e14_per_cm2": {"Nd": 5.44, "Sr": 1.81}, "method": "Learned potentials made this structure. NEP89 quenched the two films, and PET-MAD relaxed them, and then, with every mass set to 25 u, melted the middle of the stack at 5000 K, held it at 3200 K for 4.5 ps, cooled it to 1400 K in 9 ps and then to 100 K, and relaxed it. r²SCAN in our DFT code at 500 eV (PAW, Γ point, dipole correction) then relaxed it for up to 12 steps, towards 0.12 eV/Å. Atoms tagged 0 stayed where the potentials put them, and those tagged 2 moved as one body. The undoped stacks' and crystalline oxides' values were calculated beforehand in our DFT code, with the same PAW files. A threshold shift is the vacuum step of a blank, which is the same stack with a layer of HfO₂, less this stack's. The learned potential is poor for open 4f shells, so it melted La in place of Nd, and only the DFT relaxation tells the two apart. There Nd is trivalent, with its 4f electrons held in the core, so their levels are left out of the gap.", "check_against_measurements": "This method missed its check: for six elements, differences between mean shifts were 0.32 V off, where 0.25 was allowed and predicting no change gives 0.44. That supports a large change's direction, and not its size. The other quantities are unchecked. No measured shift was compared for Nd. Measured with Sr alone, in other stacks: the most negative of five caps of unknown dose (Kirsch et al., Applied Physics Letters, 2008), whose shifts were 0.25 to 0.6 V in size (Sivasubramani et al., VLSI Symposium 2007).", "limits": "There is no silicon channel, gate metal or fixed charge, and the layer was put at the interface by hand. The potentials have no explicit long-range electrostatics. PET-MAD's energies favour large dipoles more than r²SCAN's do, so it probably exaggerates differences between layers. The slab's free faces can set its gap. The melt's height is fixed by an assumed volume for each oxide, which the added thickness mostly repeats.", "note": "This is one small glass. Its step scatters from glass to glass by 0.6 to 1.2 V, depending on the layer, so only the mean of many is a prediction. A state's shares are as our DFT code divides it among the atoms, and another division would give other shares.", "caution": "Some of these results are doubtful; see the notes after them.", "zero_of_the_shifts": "The blank only adds HfO₂ to HfO₂, which should shift nothing, yet its vacuum step lies 0.26 ± 0.05 V from that of the stack with no layer, for an unknown cause. So the zero of these shifts is unsure by about that much, and those from the blank were mostly more negative than the measured ones.", "threshold_shift_of_all_cells_V": {"mean": -0.916, "standard_error": 0.079, "cells": 127, "mean_from_the_stack_with_no_layer": -0.652}, "r2SCAN": {"vacuum_step_hafnia_less_silica_eV": -1.834, "slab_gap_eV": 3.611, "highest_filled_state_shares": {"O": 0.95, "Si": 0.02, "Hf": 0.0, "Nd": 0.03, "Sr": 0.0}, "lowest_empty_state_shares": {"O": 0.4, "Si": 0.0, "Hf": 0.6, "Nd": 0.0, "Sr": 0.0}, "threshold_shift_V": 0.246, "largest_force_left_eV_per_angstrom": 0.535, "dopants": {"Nd": {"effective_coordination_number": 5.2, "oxygen_bond_angstrom": 2.382, "share_of_its_oxygens_on_Si": 0.5, "share_of_its_oxygens_on_Hf": 0.42}, "Sr": {"effective_coordination_number": 4.91, "oxygen_bond_angstrom": 2.511, "share_of_its_oxygens_on_Si": 0.6, "share_of_its_oxygens_on_Hf": 0.7}}, "Si_O_Si_bridges": 41, "oxygens_on_one_Si": 14, "O_O_bonds": 0}, "structure_from_the_learned_potentials": {"cell_angstrom": [10.5, 10.5, 29.0], "elements": "O Si O O Si O O O O O O O Si Si O O Si Si O O Si O O O O O O Si Si O Si Si O Si Si Si O Si O O O Si Si O O O O O Si Si O O Si Si O O O O O O Si O O O O Si O O O O Si O O O O Hf O O Hf O O O O O O O Hf O O O O O O Hf O O O O Hf O O O Hf Hf O O Hf Hf O O O O O O O O Hf O Hf O Hf Hf O Hf O Hf O Hf O Hf Hf O Hf O O Hf O Hf Hf O O Hf O Hf O Nd O Nd O Sr Nd O O Nd O Nd O Nd O O Sr O O", "tags": "1110101000100111000001001001111110110001010111110001001000010100101100101222221122111122212121221122121111222111111212221222212121112121222112111111111111111111111", "positions_angstrom": [[0.711, 4.869, 12.022], [3.653, 9.554, 16.59], [8.49, 9.654, 11.964], [10.174, 3.996, 5.033], [5.476, 3.184, 10.649], [6.128, 1.006, 5.511], [5.491, 1.788, 9.818], [4.032, 7.667, 8.134], [0.287, 7.834, 7.349], [8.171, 8.088, 7.699], [1.151, 9.912, 11.236], [9.475, 1.37, 5.424], [5.433, 10.312, 6.406], [3.392, 4.685, 9.321], [9.943, 8.555, 9.667], [6.309, 0.399, 11.992], [9.619, 8.668, 8.099], [2.504, 10.096, 6.667], [2.319, 4.42, 5.412], [2.261, 8.677, 5.865], [0.765, 8.012, 5.805], [6.862, 6.946, 9.768], [1.303, 0.606, 6.294], [10.314, 9.224, 5.194], [3.573, 9.464, 18.289], [5.412, 8.695, 6.088], [7.575, 3.194, 5.335], [1.28, 6.282, 12.638], [5.548, 1.49, 12.941], [4.562, 5.862, 14.389], [5.818, 5.929, 10.45], [7.883, 0.534, 11.398], [10.06, 4.094, 9.658], [4.936, 7.294, 6.83], [4.424, 6.8, 13.055], [0.864, 4.0, 10.632], [6.409, 2.52, 7.638], [6.594, 1.3, 8.699], [6.242, 6.45, 7.278], [1.899, 4.931, 9.761], [8.523, 5.543, 8.257], [0.772, 8.469, 10.614], [10.264, 0.127, 6.078], [7.797, 0.884, 9.747], [3.904, 3.5, 10.353], [0.472, 7.508, 11.896], [4.385, 5.889, 9.706], [5.555, 6.208, 11.997], [9.132, 2.937, 5.742], [0.816, 5.0, 5.666], [6.099, 10.469, 7.888], [1.988, 7.807, 9.777], [6.217, 2.586, 6.012], [9.75, 4.507, 8.131], [0.878, 6.329, 14.181], [9.269, 3.171, 7.346], [0.504, 5.069, 7.264], [4.152, 6.164, 5.954], [0.719, 6.55, 5.101], [4.044, 9.42, 10.283], [3.755, 4.588, 6.184], [2.902, 6.516, 12.485], [2.544, 9.824, 8.259], [3.454, 4.271, 7.748], [2.355, 10.181, 15.911], [7.463, 6.754, 8.27], [5.806, 2.946, 12.211], [8.68, 1.673, 12.246], [3.888, 0.28, 6.264], [4.923, 3.544, 5.686], [3.252, 8.63, 9.174], [9.679, 10.195, 7.541], [0.593, 7.571, 16.897], [2.718, 2.434, 21.947], [10.492, 2.426, 22.141], [4.122, 7.675, 22.437], [2.75, 0.677, 23.898], [8.002, 0.678, 23.898], [10.323, 4.029, 18.346], [9.149, 8.736, 14.522], [10.486, 5.922, 22.146], [7.996, 4.177, 23.912], [7.759, 4.745, 15.127], [6.267, 5.958, 17.802], [6.266, 2.319, 18.257], [3.752, 5.905, 18.263], [9.369, 4.173, 22.437], [2.746, 4.174, 23.907], [0.311, 0.671, 23.956], [1.326, 2.504, 10.905], [2.709, 5.92, 21.95], [7.048, 7.364, 15.452], [7.959, 5.92, 21.951], [7.849, 5.891, 19.804], [7.968, 2.436, 21.951], [10.492, 9.421, 22.138], [3.744, 2.433, 18.244], [0.984, 2.188, 18.585], [1.46, 2.425, 23.529], [7.998, 7.673, 23.902], [3.94, 7.702, 20.237], [5.557, 7.68, 23.967], [5.154, 7.634, 18.462], [7.69, 9.466, 19.821], [1.409, 7.453, 19.842], [8.918, 2.59, 18.046], [4.122, 4.177, 22.436], [6.71, 2.428, 23.534], [5.238, 9.425, 22.145], [6.637, 4.261, 19.81], [3.545, 0.686, 20.217], [9.132, 4.118, 20.28], [8.989, 0.685, 20.244], [3.899, 4.138, 20.257], [4.254, 8.033, 16.46], [0.307, 7.674, 23.962], [5.142, 4.081, 18.394], [5.562, 0.677, 23.959], [9.374, 7.671, 22.434], [5.555, 4.177, 23.966], [5.104, 0.698, 18.627], [4.128, 0.678, 22.433], [2.746, 7.673, 23.904], [6.706, 5.926, 23.537], [5.243, 2.429, 22.144], [7.786, 2.377, 19.764], [5.235, 5.928, 22.15], [2.45, 9.285, 19.911], [2.716, 9.424, 21.948], [2.663, 5.898, 19.908], [10.304, 7.928, 18.634], [1.384, 4.416, 19.666], [1.458, 9.421, 23.529], [9.274, 5.99, 18.34], [7.968, 9.424, 21.95], [2.491, 2.567, 19.781], [0.304, 4.172, 23.963], [9.379, 0.673, 22.432], [6.708, 9.425, 23.531], [6.143, 9.418, 18.401], [0.844, 9.767, 18.967], [1.454, 5.921, 23.533], [6.629, 7.515, 19.896], [6.116, 5.638, 15.687], [0.515, 4.573, 16.641], [8.385, 2.69, 14.298], [4.834, 0.212, 16.551], [2.964, 0.879, 10.872], [9.802, 1.196, 15.114], [2.459, 6.156, 16.028], [10.232, 0.634, 17.358], [9.101, 7.72, 20.353], [6.476, 0.686, 20.137], [10.344, 10.097, 13.362], [6.299, 1.484, 14.369], [6.818, 9.165, 14.138], [4.937, 4.086, 16.399], [9.453, 6.638, 15.539], [8.857, 9.269, 18.154], [3.959, 1.279, 13.039], [3.785, 2.042, 15.528], [4.866, 8.298, 13.371], [6.411, 4.41, 10.199]]}, "structure_after_r2SCAN": {"cell_angstrom": [10.5, 10.5, 29.0], "elements": "O Si O O Si O O O O O O O Si Si O O Si Si O O Si O O O O O O Si Si O Si Si O Si Si Si O Si O O O Si Si O O O O O Si Si O O Si Si O O O O O O Si O O O O Si O O O O Si O O O O Hf O O Hf O O O O O O O Hf O O O O O O Hf O O O O Hf O O O Hf Hf O O Hf Hf O O O O O O O O Hf O Hf O Hf Hf O Hf O Hf O Hf O Hf Hf O Hf O O Hf O Hf Hf O O Hf O Hf O Nd O Nd O Sr Nd O O Nd O Nd O Nd O O Sr O O", "tags": "1110101000100111000001001001111110110001010111110001001000010100101100101222221122111122212121221122121111222111111212221222212121112121222112111111111111111111111", "positions_angstrom": [[0.668, 4.635, 11.991], [3.024, 8.802, 15.95], [8.43, 9.618, 12.054], [10.174, 3.996, 5.033], [5.436, 3.139, 10.823], [6.128, 1.006, 5.511], [5.576, 1.851, 9.856], [4.032, 7.667, 8.134], [0.287, 7.834, 7.349], [8.171, 8.088, 7.699], [1.145, 9.698, 11.462], [9.475, 1.37, 5.424], [5.433, 10.312, 6.406], [3.391, 4.601, 9.339], [9.904, 8.676, 9.662], [6.166, 0.185, 11.84], [9.619, 8.668, 8.099], [2.504, 10.096, 6.667], [2.319, 4.42, 5.412], [2.261, 8.677, 5.865], [0.765, 8.012, 5.805], [6.846, 6.909, 9.768], [1.303, 0.606, 6.294], [10.314, 9.224, 5.194], [2.639, 8.83, 17.657], [5.412, 8.695, 6.088], [7.575, 3.194, 5.335], [0.99, 6.156, 12.457], [5.495, 1.177, 12.964], [4.134, 5.495, 13.929], [5.745, 5.99, 10.508], [7.8, 0.458, 11.364], [10.03, 4.048, 9.644], [4.936, 7.294, 6.83], [4.062, 6.829, 12.966], [0.853, 3.838, 10.562], [6.409, 2.52, 7.638], [6.594, 1.3, 8.699], [6.242, 6.45, 7.278], [1.883, 4.828, 9.751], [8.523, 5.543, 8.257], [0.705, 8.409, 10.585], [10.264, 0.127, 6.078], [7.78, 0.733, 9.697], [3.886, 3.448, 10.41], [0.156, 7.281, 11.63], [4.362, 5.831, 9.701], [5.392, 6.665, 11.934], [9.132, 2.937, 5.742], [0.816, 5.0, 5.666], [6.099, 10.469, 7.888], [1.905, 7.785, 9.704], [6.217, 2.586, 6.012], [9.75, 4.507, 8.131], [0.396, 6.29, 13.945], [9.269, 3.171, 7.346], [0.504, 5.069, 7.264], [4.152, 6.164, 5.954], [0.719, 6.55, 5.101], [3.985, 9.325, 10.307], [3.755, 4.588, 6.184], [2.56, 6.593, 12.321], [2.544, 9.824, 8.259], [3.454, 4.271, 7.748], [1.764, 9.173, 15.069], [7.463, 6.754, 8.27], [5.618, 2.718, 12.374], [8.364, 1.782, 12.096], [3.888, 0.28, 6.264], [4.923, 3.544, 5.686], [3.205, 8.594, 9.153], [9.679, 10.195, 7.541], [0.015, 6.43, 16.777], [1.729, 1.766, 21.407], [9.503, 1.758, 21.602], [3.133, 7.008, 21.897], [1.761, 0.01, 23.358], [7.012, 0.01, 23.358], [9.315, 3.359, 17.723], [8.694, 8.26, 14.664], [9.497, 5.255, 21.606], [7.007, 3.509, 23.373], [7.186, 4.156, 14.839], [5.47, 5.315, 17.425], [5.275, 1.685, 17.747], [2.9, 5.279, 17.827], [8.38, 3.505, 21.898], [1.757, 3.507, 23.368], [-0.678, 0.003, 23.417], [1.312, 2.346, 10.786], [1.72, 5.252, 21.41], [6.535, 6.744, 14.968], [6.97, 5.253, 21.412], [6.878, 5.218, 19.229], [6.979, 1.769, 21.412], [9.503, 8.753, 21.598], [2.751, 1.816, 17.692], [-0.063, 1.517, 18.176], [0.47, 1.758, 22.99], [7.009, 7.006, 23.363], [2.982, 7.084, 19.708], [4.568, 7.013, 23.427], [4.269, 6.96, 18.03], [6.74, 8.79, 19.305], [0.445, 6.88, 19.574], [7.901, 1.921, 17.475], [3.133, 3.509, 21.897], [5.721, 1.761, 22.994], [4.249, 8.757, 21.605], [5.654, 3.58, 19.347], [2.583, 0.041, 19.666], [8.171, 3.452, 19.71], [8.046, 0.022, 19.663], [2.879, 3.506, 19.744], [3.628, 7.287, 16.054], [-0.682, 7.006, 23.422], [4.183, 3.457, 17.883], [4.573, 0.009, 23.42], [8.385, 7.004, 21.894], [4.566, 3.509, 23.426], [4.154, 0.052, 18.106], [3.138, 0.011, 21.893], [1.757, 7.006, 23.365], [5.717, 5.258, 22.997], [4.254, 1.762, 21.604], [6.787, 1.732, 19.236], [4.246, 5.261, 21.611], [1.562, 8.657, 19.331], [1.727, 8.756, 21.409], [1.658, 5.293, 19.365], [9.441, 7.204, 18.218], [0.449, 3.829, 18.904], [0.469, 8.753, 22.99], [8.313, 5.29, 17.754], [6.979, 8.756, 21.41], [1.509, 1.943, 19.238], [-0.685, 3.505, 23.424], [8.39, 0.005, 21.892], [5.719, 8.758, 22.992], [5.205, 8.775, 17.937], [-0.048, 9.054, 18.348], [0.465, 5.253, 22.994], [5.699, 6.877, 19.478], [5.558, 5.089, 15.284], [-0.707, 3.622, 15.844], [8.404, 2.268, 14.271], [3.984, -0.365, 16.043], [2.866, 0.689, 10.964], [9.852, 0.582, 14.952], [1.992, 5.456, 15.528], [9.112, -0.057, 17.084], [8.162, 6.971, 19.832], [5.522, 0.046, 19.624], [10.38, 9.249, 13.622], [6.391, 0.879, 14.277], [6.638, 8.75, 13.67], [3.987, 3.621, 15.906], [8.815, 5.975, 15.183], [7.936, 8.485, 17.692], [3.886, 0.959, 13.052], [2.751, 1.453, 15.119], [4.309, 8.268, 13.616], [6.336, 4.464, 10.606]]}, "notes_on_the_results": {"known_limit": "Where our DFT code holds a lanthanide's 4f shell in the core, it uses pslibrary's PAW files with an added f projector. That projector was set by agreement with VASP, so a repeat in VASP isn't wholly independent. "}, "run_times": ["melt and quench of 2 cells with the learned potential PET-MAD, 64 runs (163 atoms): 2,033 to 6,012 s each on 4 vCPUs (AMD EPYC, Intel Xeon).", "r²SCAN relaxation in our DFT code, 127 runs (163 atoms): 137 to 803 s each on 16 vCPUs (AMD EPYC, Intel Xeon).", "HSE06 single point in our DFT code, 4 runs (163 atoms): 498 to 912 s each on 16 vCPUs (AMD EPYC, Intel Xeon)."]}